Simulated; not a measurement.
{"formula": "AlAs", "space_group": "F-43m", "property": "the elastic constants, and the bulk, shear and Young's moduli", "method": {"name": "small strains, starting from the crystal as relaxed in OFR2", "program": "VASP 6.6.1", "run_in": "OFR2", "as_run": ["VASP strained the relaxed crystal, in OFR2."], "in_general": "The cell is strained slightly along each independent direction, its atoms are relaxed, and the elastic constants are read from the stresses, in the ground state's own method and magnetic order. The moduli are Hill's means for a dense polycrystal at 0 K. They say how a perfect crystal gives at first, and nothing of when it yields or breaks. Our DFT code, VASP or ABINIT gives the forces and stresses, and our own scripts fit the constants to them. Outside our DFT code they also relax the atoms, and they correct VASP's stress for its cutoff."}, "notes": ["VASP strained the relaxed crystal, in OFR2."], "structure": {"cell": {"a": 5.664}, "sites": [["Al", "4a", 0, 0, 0], ["As", "4c", 0.25, 0.25, 0.25]], "relaxed_in": "OFR2", "starting_structure": "a measured one from the Crystallography Open Database"}, "values": {"bulk_modulus_in_GPa": 75, "shear_modulus_in_GPa": 42, "Young's_modulus_in_GPa": 107}, "notes_on_the_results": {"notes": ["Elastic constants in GPa (atoms relaxed under strains of about 1%): C₁₁ = 114, C₁₂ = 56.2, C₄₄ = 54.7.", "A polycrystal, by Hill's mean: bulk modulus 75.3 GPa, shear modulus 42.2 GPa, Young's modulus 107 GPa, Poisson's ratio 0.26."]}, "run_times": {"this_calculation": ["The learned potential PET-OMat, finite-difference Hessian to precondition DFT's relaxation, 2 runs (2 atoms): 10 s each on 4 vCPUs (AMD EPYC).", "VASP, OFR2 relaxation in a fixed cell for the elastic constants, 2 runs (2 atoms, 7×7×7 k-mesh, 3 steps): 58 to 69 s each on 4 vCPUs (AMD EPYC).", "Together these used 9.8 vCPU-minutes."]}}